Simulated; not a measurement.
{"material": "amorphous Hf₅₇Al₃₈Ti₅ oxide", "family": "amorphous high-κ oxides", "design": {"base": "Hf", "second": "Al", "second_percent": 38, "third": "Ti", "third_percent": 5, "fourth": null, "fourth_percent": 0, "nitrogen": 0}, "nominal_atomic_percent": {"Al": 13.52, "Hf": 20.28, "O": 64.41, "Ti": 1.78}, "method": "The learned potential PET-MAD-S 1.6 cooled 6 melts of about 103 atoms (starting temperature 3700 to 4400 K) at 82 to 97 K/ps, with its pressure corrected to DFT's, to 45% of their starting temperature, and then to 300 K in a few ps. r²SCAN+rVV10 then relaxed each glass's atoms and volume at 0 K. Springs kept the hot anions from pairing. So fast a quench leaves more disorder than a real glass has, and the composition may really crystallise or unmix. VASP then calculated the cells in r²SCAN+rVV10 at one k-point, without spin. A cell counts as relaxed if no force is over 0.15 eV/Å. A learned potential proposes how the ions follow a strain or a field, and directions in which it slides are pinned. That can leave one cell's modulus a fifth too high. The moduli are Voigt's averages, an upper bound. Neighbours are counted within 1.32 times the cation's usual distance to its three nearest anions, and their means are over the cations. The mean bond length averages each kind of bond's median. The formation energy is from the elements' crystals and molecules, whose runs had their own cutoff and k-meshes, with no correction. The electrons' responses are plain r²SCAN's. The spectrum is of independent electrons on a finer mesh, with the empty bands raised by HSE06's shift. Tauc's line is fitted where α is 30,000 to 200,000 per cm, and no gap is given where it ends well below the cells' lowest transitions. The index is at 633 nm, from ε∞ in a finite field, with that spectrum's dispersion.", "check_against_measurements": {"summary": "Against measurements on dense films and bulk glasses of oxides and oxynitrides, this method's mean error, and its root-mean-square error in a change, were: density 1% low and 5% (45 cases); Young's modulus 18% low and 21% (29 cases); index 1% high and 3% (34 cases); dielectric constant κ 3% low and 37% (76 cases); Tauc gap 13% low and 23% (31 cases, and 1 with no value). Over amorphous materials of all sorts, they were 1% high and 2% for 50 bond lengths, and 1% high and 13% for 53 coordination numbers. No formation energy or thermal conductivity was compared.", "properties": {"density": {"bar": "met", "least_change_taken_as_resolved": "12%"}, "Young's modulus": {"bar": "missed, with an error in a change of 21% (23% among films), against a bar of 11% and 64% for predicting no change", "least_change_taken_as_resolved": "26%"}, "refractive index": {"bar": "missed, with an error in a change of 4.1% among films, against a bar of 3.5% and 19% for predicting no change", "least_change_taken_as_resolved": "7%"}, "dielectric constant κ": {"bar": "missed, with an error in a change of 37% (45% among films), against a bar of 15% and 90% for predicting no change", "least_change_taken_as_resolved": "57%"}, "Tauc gap": {"bar": "missed, with an error in a change of 23%, against a bar of 9% and 39% for predicting no change", "least_change_taken_as_resolved": "26%"}, "mean bond length": {"bar": "missed, with an error in a change of 2.7% among films, against a bar of 2% and 22% for predicting no change", "least_change_taken_as_resolved": "4%"}, "mean coordination number": {"bar": "missed, with an error in a change of 13% (15% among films), against a bar of 10% and 69% for predicting no change", "least_change_taken_as_resolved": "17%"}}}, "density_g_per_cm3": {"mean": 7.252, "standard_error": 0.029, "cells": 6}, "youngs_modulus_gpa": {"mean": 153.249, "standard_error": 5.942, "cells": 6}, "refractive_index": {"mean": 1.97, "standard_error": 0.009, "cells": 4}, "static_dielectric_constant": {"mean": 14.89, "standard_error": 0.258, "cells": 4}, "tauc_gap_ev": {"mean": 4.671, "standard_error": 0.218, "cells": 4}, "mean_coordination": {"mean": 5.741, "standard_error": 0.045, "cells": 6}, "mean_bond_length_angstrom": {"mean": 2.009, "standard_error": 0.003, "cells": 6}, "formation_energy_ev_per_atom": {"mean": -3.522, "standard_error": 0.004, "cells": 6}, "reuss_lower_bound_on_youngs_modulus_gpa": 135.393, "neighbours": {"Al": {"O": {"number": 4.631, "median_distance_angstrom": 1.81}}, "Hf": {"O": {"number": 6.528, "median_distance_angstrom": 2.109}}, "O": {"Al": {"number": 0.977, "median_distance_angstrom": 1.81}, "Hf": {"number": 2.05, "median_distance_angstrom": 2.109}, "Ti": {"number": 0.146, "median_distance_angstrom": 1.934}}, "Ti": {"O": {"number": 5.273, "median_distance_angstrom": 1.934}}}, "spectrum": {"note": "Near and below the gap it includes the defect states that so fast a quench leaves.", "photon_energy_ev": [3.7, 4.2, 4.7, 5.2, 5.7, 6.2, 6.7, 7.2, 7.7], "epsilon_2": [0.0, 0.0, 0.033, 0.141, 0.394, 0.693, 1.112, 2.067, 3.113]}, "notes_on_the_results": {"remarks": ["HSE06's highest filled and lowest empty levels at Γ, which may be a defect's, lie 4.44, 4.33, 5.16, 4.93 eV apart in the cells. It puts the six levels on each side of the gap 1.25 eV further apart, on average, than r²SCAN does.", "Tauc's line is fitted to the cells' mean r²SCAN spectrum of independent electrons, raised by that much, where α is 30,000 to 200,000 cm⁻¹. α first reaches 10,000 cm⁻¹ at 5.00 eV and 100,000 cm⁻¹ at 6.30 eV.", "The cells' own indices are 1.986, 1.973, 1.943, 1.979, and those cells' mean density is 7.225 g/cm³."]}, "run_times": ["melt and quench on the learned potential PET-MAD-S 1.6 (with VASP's single points, to correct its pressure), 6 runs (101 to 104 atoms): 6,674 to 10,040 s each on 4 vCPUs (AMD EPYC).", "r²SCAN+rVV10 relaxation in VASP, 6 runs (101 to 104 atoms): 295 to 1,325 s each on 16 vCPUs (AMD EPYC).", "r²SCAN response to a field in VASP, 4 runs (101 to 104 atoms): 1,362 to 1,843 s each on 16 vCPUs (AMD EPYC).", "r²SCAN+rVV10 force constants in VASP, 4 runs (101 to 104 atoms): 742 to 1,242 s each on 16 vCPUs (AMD EPYC, Intel Xeon).", "r²SCAN+rVV10 elastic constants in VASP, 6 runs (101 to 104 atoms): 1,082 to 2,676 s each on 16 vCPUs (AMD EPYC, Intel Xeon).", "HSE06 levels in VASP, 4 runs (101 to 104 atoms): 173 to 279 s each on 16 vCPUs (AMD EPYC).", "r²SCAN optical spectrum in VASP, 4 runs (101 to 104 atoms): 708 to 908 s each on 16 vCPUs (AMD EPYC, Intel Xeon)."]}